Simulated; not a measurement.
{"formula": "MgFeSn2", "space_group": "Cmcm", "property": "magnetic ground state among collinear orders", "method": {"name": "r²SCAN", "program": "dft", "known_error": "On metals of V to Ni other than oxides and halides in our tests, it told rightly whether a magnet has a net moment or is an antiferromagnet in 82 of 96, made strong magnets' net moments 14% too large on average, and gave moments to 13 of 22 that have no magnetic order. Its competing phases and elements may have used any of our builds. Put on one zero, their energies agreed within 0.13 meV per atom in nine of ten, but about one magnetic run in fifty ended in another state."}, "notes": ["The moments are spins alone, and a site's is that within a sphere whose radius is about 0.4 of its atom's shortest bond.", "The values with spin–orbit coupling rest on a further run, with no atom moved and the spins started along c. All the others leave it out.", "r²SCAN puts the magnetic metals Cr, Fe and Co too low in energy beside many of their compounds, so one that has been made can seem unstable, most of all where that element is among its competing phases. r²SCAN puts grey tin, the reference for Sn, about 0.1 eV per atom too far below white tin, the metal (against the real difference in Mehl et al., arXiv:2010.07168). So a metal's formation energy can be about 0.1 eV too high for each Sn atom, as our fit to measured intermetallics also finds, with a wide scatter. That changes its energy above the hull only where elemental Sn is a competing phase.", "Plain r²SCAN's moments in the antiferromagnetic metals that we tested were about right where the measured ones are large, but 1 to 2 μB too high where those are about 2 μB or less. Plain r²SCAN also gives moments, small or large, to many metals that have no magnetic order."], "caution": "Some of these results are doubtful; see the notes after them.", "structure": {"cell": {"a": 3.813, "b": 10.304, "c": 8.178}, "sites": [["Mg", "4c", 0, 0.0615, 0.25], ["Fe", "4c", 0, 0.7782, 0.25], ["Sn", "8f", 0, 0.3589, 0.0433]], "relaxed_in": "r²SCAN", "starting_structure": "a calculated one from the Alexandria database"}, "values": {"magnetic_order": "antiferromagnetic", "kind_of_order_is_decided_in_this_method": true, "net_moment_μB_per_formula_unit": 0.0, "site_moments_μB": {"Mg": [0.07, -0.07], "Fe": [2.29, -2.29]}, "with_spin_orbit": {"sizes_of_spin_moments_μB": {"Fe": 2.29}}, "without_it_on_the_same_k_points": {"sizes_of_spin_moments_μB": {"Fe": 2.29}}, "list_of_orders": [{"order": "the ground state's order (spins opposed in none of the Fe–Fe pairs at 3.81 Å, all at 4.57 Å, none at 5.47 Å and all at 6.14 Å)", "energy_meV_per_magnetic_atom": -37}, {"order": "spins opposed in none of the Fe–Fe pairs at 3.81 Å, none at 4.57 Å, all at 5.47 Å and all at 6.14 Å", "energy_meV_per_magnetic_atom": -27}, {"order": "spins opposed in none of the Fe–Fe pairs at 3.81 Å, half at 4.57 Å, all at 5.47 Å and half at 6.14 Å", "energy_meV_per_magnetic_atom": -21}, {"order": "spins opposed in none of the Fe–Fe pairs at 3.81 Å, half at 4.57 Å, none at 5.47 Å and half at 6.14 Å", "energy_meV_per_magnetic_atom": -12.3}, {"order": "spins opposed in all of the Fe–Fe pairs at 3.81 Å, half at 4.57 Å, half at 5.47 Å and none at 6.14 Å", "energy_meV_per_magnetic_atom": -9.2}, {"order": "parallel spins", "energy_meV_per_magnetic_atom": 0}]}, "ground_state": {"method": "r²SCAN", "program": "dft", "energy_above_hull_meV_per_atom": 205}, "notes_on_the_results": {"notes": ["By their coarse meshes of k-points, the list's energies can be several meV off.", "Spins are parallel out to 3.81 Å, and opposed in all of the Fe–Fe pairs at 4.55 Å and in none at 5.49 Å. The spins form alternating (001) layers, 4.1 Å apart.", "This is the lowest state found from 17 collinear starts. The list's distances and energies, per Fe, are from rougher runs with fewer k-points, on the structure relaxed from parallel spins. With the two compared states relaxed and with the full k-points, this state lies 47 meV per Fe below parallel spins. The list leaves out further states, from +28 up."]}}